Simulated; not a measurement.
{"formula": "Na2Cu(CO3)(SO4)", "space_group": "P2_1/m", "property": "orbital make-up of the electronic states", "method": {"name": "r²SCAN+U (U = 3 eV on Cu), with Löwdin's projections of the states", "program": "our DFT code", "known_error": "In our tests on eleven compounds of Cr to Ni, VASP's U, which acts on other orbitals than our DFT code's, gave the d states 1 to 9 points more of the valence edge, in one made the lowest empty state another band's, and moved the d states' centre up by up to 0.4 eV and the anion's p down by up to 0.6 in the five where those were compared, while another choice of orbitals often changes a share by 10 to 60% of itself."}, "notes": ["Our DFT code projects the states on free atoms' orbitals, made orthogonal by Löwdin's method, and our own script averages over energy, so counts and shares are approximate.", "A shell's centre is the mean energy of the middle 80% of its filled states, over all its element's atoms, and its marks are the means around their 10% and 90% points. Its count includes its share of the bonds, so a formally empty shell has one too.", "What a shell has below the lowest energy that is counted, as in the 2s bands of N, O and F, is left out, so its count can be short.", "Energies are from the valence-band top, and states are counted down to −12 eV. A shell may have gaps between its marks, so its centre is a mean and needn't be a level. Weight in a distant band can pull a mark far out, and the centre too.", "The U lowers the filled states of the shell that it acts on and raises the empty ones, so these figures depend on its size.", "The shares of the highest filled and the lowest empty state are means over any states that are degenerate with them. Those within 0.3 eV can differ, since a flatter band nearby can outweigh that state.", "The rest of the states lies in shells that aren't named, such as most elements' outer s, or in no orbital, as between the atoms. Most metals' empty p shells aren't projected on, so their neighbours' counts and shares take in part of that weight.", "The remaining notes are on the crystal's structure and ground state.", "In our tests on ten oxides and oxychlorides of divalent Cu, the gap in r²SCAN with a U missed measured ones by 0.4 eV on average, and was from 1.0 too narrow to 0.4 too wide.", "r²SCAN+U can choose the wrong magnetic order, or give one to a crystal that really has none."], "caution": "The crystal's structure or ground state is in some doubt; see the notes after the results.", "values": {"filled_shells": {"Cu 3d": {"electrons_per_atom": 9.3, "centre_eV": -3.0, "lower_mark_eV": -5.2, "upper_mark_eV": -1.2}, "C 2p": {"electrons_per_atom": 1.4, "centre_eV": -6.0, "lower_mark_eV": -6.8, "upper_mark_eV": -4.7}, "S 3p": {"electrons_per_atom": 1.2, "centre_eV": -6.95, "lower_mark_eV": -7.9, "upper_mark_eV": -4.0}, "O 2p": {"electrons_per_atom": 4.9, "centre_eV": -3.53, "lower_mark_eV": -7.5, "upper_mark_eV": -1.0}}, "shares_within_0.3_eV_of_the_valence_band_top_percent": {"O 2p": 87, "Cu 3d": 12, "the rest": 2}, "shares_within_0.3_eV_of_the_conduction_band_bottom_percent": {"Cu 3d": 61, "O 2p": 35, "the rest": 3}, "shares_of_the_highest_filled_state_percent": {"O 2p": 88, "Cu 3d": 11, "the rest": 1}, "shares_of_the_lowest_empty_state_percent": {"Cu 3d": 61, "O 2p": 35, "S 3p": 1, "the rest": 4}, "other_spins_edge_below_the_valence_band_top_eV": 0.34, "other_spins_edge_above_the_conduction_band_bottom_eV": 2.81, "top_and_bottom_have_opposite_spins": true}, "structure": {"cell": {"a": 5.011, "b": 7.123, "c": 8.569, "beta": 91.76}, "sites": [["Na", "4f", 0.2423, -0.0024, 0.2724], ["Cu", "2e", 0.7852, 0.25, 0.1415], ["C", "2e", 0.7262, 0.25, 0.4174], ["S", "2e", 0.2826, 0.25, 0.9089], ["O", "2e", 0.1605, 0.25, 0.066], ["O", "2e", 0.5293, 0.25, 0.3137], ["O", "2e", 0.5823, 0.25, 0.9366], ["O", "2e", 0.6937, 0.25, 0.5607], ["O", "2e", 0.9585, 0.25, 0.3537], ["O", "4f", 0.2051, 0.0803, 0.8225]], "relaxed_in": "r²SCAN+U (U = 3 eV on Cu)", "starting_structure": "a calculated one from the Materials Project"}, "ground_state": {"method": "r²SCAN+U", "program": "our DFT code", "energy_above_hull_meV_per_atom": 35, "magnetic_order": "ferromagnetic", "kind_of_order_is_decided_in_this_method": false}, "notes_on_the_results": {"notes": ["The remaining notes are on the crystal's structure and ground state.", "The magnetic order is undecided, since the lowest states are too close to rank with confidence.", "The electrons with a U may settle in several states, and this is the lowest that a search found in this cell."]}, "run_times": {"this_property": ["Our DFT code, r²SCAN+U single point with density of states (24 atoms, 60 k-points, 616-point k-mesh for the density of states, spin-polarised): 97 s on 16 vCPUs (Intel Xeon)."]}}